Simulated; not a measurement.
{"formula": "SrY2O4", "space_group": "Fd-3m", "property": "band gap", "method": {"name": "HSE06, without phonons or spin–orbit coupling, but for the values that name the coupling", "program": "dft"}, "values": {"band_gap_eV": 5.28, "gap_type": "indirect", "valence_top_at": "X", "conduction_bottom_at": "Γ", "least_direct_gap_eV": 5.54, "least_direct_gap_at": "Γ", "band_gap_with_spin_orbit_eV": 5.28}, "measured": ["Measured on SrY2O4 (Pnma): band gap 6.1 eV (vacuum-ultraviolet reflectance)."], "structure": {"origin_choice": 2, "cell": {"a": 9.78}, "sites": [["Sr", "8a", 0.125, 0.125, 0.125], ["Y", "16d", 0.5, 0.5, 0.5], ["O", "32e", 0.2669, 0.2669, 0.2669]], "relaxed_in": "r²SCAN", "starting_structure": "a calculated one from the Open Quantum Materials Database"}, "ground_state": {"method": "r²SCAN", "program": "dft", "energy_above_hull_meV_per_atom": 26, "band_gap_eV": 4.34, "magnetic_order": "none"}, "notes_on_the_results": {"notes": ["Spin–orbit coupling doesn't change the gap in r²SCAN on this structure, and so is taken not to change HSE06's.", "The remaining notes are on the crystal's structure and ground state.", "The crystal lies 26 meV per atom above another structure of this formula, a measured one (COD 2002282) in space group Pnma."], "on_the_method": {"known_error": "In our tests on crystals other than halides to which it gave 4 to 6 eV, HSE06 missed 14 measured band gaps by 0.4 eV on average, nearly always too narrow, and 28 edges of absorption by as much, either way."}}, "run_times": {"this_property": ["HSE06 single point with band energies (14 atoms, 3×3×3 k-mesh, bands at 3 k-points): 12 s on 16 vCPUs (AMD EPYC).", "r²SCAN+SOC single point with band energies (14 atoms, 4×4×4 k-mesh, with a search for the band edges over many further k-points): 8 s on 16 vCPUs (AMD EPYC).", "Together these used 5.3 vCPU-minutes.", "Of these, the runs added for a study of the band edges with spin–orbit coupling (methods run: r²SCAN+SOC) used 2.1 vCPU-minutes.", "A calculation may also rest on runs that weren't added for it."]}}